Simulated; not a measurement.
{"formula": "MgHfPdCu", "space_group": "F-43m", "property": "relaxed structure and formation energy", "method": {"name": "r²SCAN", "program": "dft", "known_error": "On alloys and other crystals with few anions or none in our tests, it missed measured formation enthalpies by 0.05 eV per atom and volumes by 1.5% on average. Its competing phases and elements may have used any of our builds. Put on one zero, their energies agreed within 0.13 meV per atom in nine of ten, but about one magnetic run in fifty ended in another state."}, "notes": ["A learned potential took the relaxation's first steps, and DFT finished it. No distortion of lower symmetry was looked for, except any that an order of spins or orbitals brings, so the crystal may be unstable against one.", "The values with spin–orbit coupling rest on a further run, with no atom moved. All the others leave it out.", "The hull is built from a list of measured and predicted phases of these elements, in the same method. Most of those were relaxed by a learned potential and then loosely by DFT, which in a few left the potential's cell as it was.", "In our tests the cohesive energies of 22 transition metals missed by 0.4 eV per atom on average, and a compound carries its elements' errors in proportion.", "The states at the Fermi level are averaged over about 0.1 eV.", "Our list of phases has no other structure of this formula, so none was compared."], "structure": {"cell": {"a": 6.404}, "sites": [["Mg", "4a", 0, 0, 0], ["Hf", "4b", 0.5, 0.5, 0.5], ["Pd", "4c", 0.25, 0.25, 0.25], ["Cu", "4d", 0.75, 0.75, 0.75]], "relaxed_in": "r²SCAN", "before_relaxation": {"source": "a calculated one from the Alexandria database", "space_group": "F-43m", "cell": {"a": 6.452}, "sites": [["Mg", "4a", 0, 0, 0], ["Hf", "4b", 0.5, 0.5, 0.5], ["Pd", "4c", 0.25, 0.25, 0.25], ["Cu", "4d", 0.75, 0.75, 0.75]]}}, "values": {"formation_energy_eV_per_atom": -0.409, "energy_above_hull_meV_per_atom": 45, "cohesive_energy_eV_per_atom": 4.43, "band_gap_eV": 0.0, "states_at_fermi_level_per_eV_per_atom": 0.58, "unenhanced_sommerfeld_coefficient_mJ_per_K2_per_mol_of_atoms": 1.36, "density_g_per_cm3": 9.43, "volume_Å3_per_atom": 16.42, "magnetic_order": "none", "formation_energy_with_spin_orbit_eV_per_atom": -0.41, "band_gap_with_spin_orbit_eV": 0.0, "states_at_fermi_level_with_spin_orbit_per_eV_per_atom": 0.57, "dimensions_of_bonding": 3, "is_polar": false, "nearest_neighbours_Å": {"Hf–Pd": 2.77, "Mg–Cu": 2.77, "Mg–Pd": 2.77}, "neighbours": {"Mg": "4 Pd at 2.77 Å, 4 Cu at 2.77 Å and 6 Hf at 3.20 Å", "Hf": "4 Pd at 2.77 Å, 4 Cu at 2.77 Å and 6 Mg at 3.20 Å", "Pd": "4 Mg at 2.77 Å, 4 Hf at 2.77 Å and 6 Cu at 3.20 Å", "Cu": "4 Mg at 2.77 Å, 4 Hf at 2.77 Å and 6 Pd at 3.20 Å"}, "lowest_mixture_of_other_formulas": [{"formula": "Hf7Cu10", "space_group": "Cmce", "share_of_atoms": 0.425, "formation_energy_eV_per_atom": -0.19, "structure_is_from": "the Materials Project"}, {"formula": "Mg5HfPd6", "space_group": "Immm", "share_of_atoms": 0.35, "formation_energy_eV_per_atom": -0.721, "structure_is_from": "Alexandria"}, {"formula": "MgHfPd", "space_group": "P4/nmm", "share_of_atoms": 0.138, "formation_energy_eV_per_atom": -0.537, "structure_is_from": "Alexandria"}, {"formula": "Mg2Pd", "space_group": "Fd-3m", "share_of_atoms": 0.087, "formation_energy_eV_per_atom": -0.528, "structure_is_from": "the Materials Project"}], "energy_above_that_mixture_meV_per_atom": 45}, "notes_on_the_results": {"notes": ["The formation energy is relative to hcp Mg, hcp Hf, fcc Pd (ferromagnetic in r²SCAN, unlike the real metal; the moments lower that metal by about 10 meV per Pd atom) and fcc Cu.", "No lower state came from starting with parallel or opposed spins."]}, "run_times": {"relaxation_and_ground_state": ["The learned potential PET-MAD, first guess at the structure, which DFT may not use (4 atoms): 11 s on 4 vCPUs (AMD EPYC).", "r²SCAN single point, 7 runs: from 6 s (4 atoms, 8×8×8 k-mesh, light settings) to 20 s (8 atoms, 256 k-points, spin-polarised, light settings) on 4 vCPUs (AMD EPYC), summing to 80 s.", "r²SCAN relaxation, 2 runs (4 atoms): 8 s (8×8×8 k-mesh, 4 steps) and 25 s (15×15×15 k-mesh, 5 steps) on 4 vCPUs (AMD EPYC).", "r²SCAN single point with band energies (4 atoms, 9×9×9 k-mesh, bands at 132 k-points): 12 s on 4 vCPUs (AMD EPYC).", "r²SCAN single point with density of states (4 atoms, 13×13×13 k-mesh): 19 s on 4 vCPUs (AMD EPYC).", "r²SCAN+SOC single point with density of states (4 atoms, 13×13×13 k-mesh): 9 s on 16 vCPUs (AMD EPYC).", "Together these used 13 vCPU-minutes."]}}